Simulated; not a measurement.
{"formula": "Y5Rh2In", "space_group": "I4/mcm", "property": "electric field gradients and quadrupole couplings", "method": {"name": "r²SCAN", "program": "dft", "known_error": "In our tests on 74 crystals, none a known magnet or with a U, 83 quadrupole couplings lay typically 10% from the measured ones, but small ones can be far off, and in four salts with nearly degenerate d orbitals Fe's Mössbauer splittings were mostly 1.6 to 3 times too large."}, "notes": ["The gradients are for atoms at rest. Vzz is the tensor's principal value of largest size. A coupling is the size of eQVzz/h, for the isotope's tabulated quadrupole moment Q (Stone, IAEA, INDC(NDS)-0833, 2021). A site's number counts its element's sites in the structure's order.", "Spin–orbit coupling is left out, which can move the gradients at and beside In. In our tests it moved some heavy elements' by next to nothing, and Bi's in Bi₂Se₃ by over half.", "The gradients are those of the magnetic state, whose order, uneven filling of the orbitals or slight distortion can give a site a gradient or an asymmetry that the structure's symmetry forbids. Where it makes a site's atoms differ, the largest is given. An NQR line leaves out the hyperfine field of that order, which would split it."], "caution": "Some of these results are doubtful; see the notes after them.", "values": {"sites": {"Y1": {"Vzz_1e21_V_per_m2": 3.45, "asymmetry": 0.0}, "Y2": {"Vzz_1e21_V_per_m2": -0.58, "asymmetry": 0.69}, "Rh": {"Vzz_1e21_V_per_m2": -5.27, "asymmetry": 0.05}, "In": {"Vzz_1e21_V_per_m2": -1.81, "asymmetry": 0.0, "Vzz_axis": "along c (towards a neighbouring Y)", "isotope": "115In", "quadrupole_coupling_size_MHz": 33.7, "highest_NQR_line_MHz": 5.62}}}, "structure": {"cell": {"a": 7.763, "c": 13.592}, "sites": [["Y", "4c", 0, 0, 0], ["Y", "16l", 0.1592, 0.6592, 0.1349], ["Rh", "8h", 0.3602, 0.8602, 0], ["In", "4a", 0, 0, 0.25]], "relaxed_in": "r²SCAN", "starting_structure": "a calculated one from the Alexandria database"}, "ground_state": {"method": "r²SCAN", "program": "dft", "energy_above_hull_meV_per_atom": 17, "magnetic_order": "ferromagnetic", "kind_of_order_is_decided_in_this_method": false}, "notes_on_the_results": {"notes": ["By Löwdin's projections, In's p orbital along the axis of Vzz holds 0.96 electrons, and the two across it 0.96 each on average. These counts move charge from anions to cations, so they compare only between sites with like neighbours, and to about 0.03 electron. In our tests an imbalance of under 0.2 electron followed the gradient poorly.", "At Y1, Y2 and Rh, a coarser mesh of k-points may change the gradient by up to a quarter, or by 0.04 × 10²¹ V/m² where it is small.", "The remaining notes are on the crystal's structure and ground state.", "The magnetic order is undecided, since a rougher run with opposed spins, which are slight within the atomic spheres, ended near or below parallel spins and wasn't followed up. DFT often gives a metal weak moments that the real one lacks, so this one's may not be real."]}, "run_times": {"this_property": ["r²SCAN single point with electric field gradients, 2 runs (16 atoms, spin-polarised): 37 s (245 k-points) and 90 s (8×8×8 k-mesh) on 16 vCPUs (AMD EPYC).", "r²SCAN single point (16 atoms, 245 k-points, spin-polarised): 44 s on 16 vCPUs (AMD EPYC).", "Together these used 46 vCPU-minutes."]}}